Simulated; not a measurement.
{"series": "The residual resistivity of metals with F on sites of the host, about 6 for each 100 of all the crystal's sites", "what_changes": "the host", "about": "These values are gathered from the members' own records, and the series may have further members that aren't given here. A pair of members is compared in the methods that have both. The methods disagree on it if two put it in opposite orders, each by more than any stated margin, and it's otherwise too close to tell if one is within that margin. Signs are counted likewise. A percentage is null where the mean size is within the margin. Agreement between methods doesn't show that they're right.", "quantities": [{"quantity": "the residual resistivity, in µΩ·cm", "methods_and_checks": ["The Kubo–Greenwood formula on plane-wave DFT in VASP, with our own extrapolation from an added scattering rate η to none, in three random supercells of about 200 sites, with their atoms at rest after relaxations by a learned potential and then PBEsol. The cells' scatter leaves a value unsure by several per cent or more, in all the methods alike, so close members' order is unsure. We didn't calculate whether a crystal would hold so much disorder. We compared about 680 of our results with about 3 defects for each 100 sites, in PBEsol, with the dilute limit by another method and program, which they needn't match exactly. In hosts with ample carriers, about 530 defects with no spin gave a median of 0.99 times that limit, with four fifths between 0.78 and 1.22 times, and all between 0.3 and 2.5. Another 70 weak scatterers, whose limit is under 5 µΩ·cm, gave 0.8 to 2.3 times, and 34 that were run with spin 0.2 to 1.9. In semimetals and other hosts with few carriers, 46 gave 0.1 to 3.3 times. That leaves out the cases that we call unresolved and ten whose guests lay in another place, and no larger amount was compared. The functionals share these errors, so their spread is no bound on them. This method narrowly passed its lab check on crystals. r²SCAN (or PBEsol, for three with moments) was off by a factor of 1.32 on average, where our limit for passing is 1.35, against the measured residual resistivities of 21 crystals with 2 to 26% of vacancies or solutes. It gave 0.6 to 1.3 times the measured value, but 3.5 times for one nitride whose perfect crystal is unstable. It put in the right order all ten pairs that differ only in amount, and whose measured values differ by over 20%. None had interstitials or exchanged atoms, and none was of NiAl, TiN, Ru, Mo, Rh or Ir."], "members": [{"member": "Cu (fcc), with 5.8 for each 100 of all its sites", "note": "In the relaxation up to 8 of a cell's atoms on sites moved by over 0.6 Å, so many of its defects may have changed their form, and the name says only how they began.", "r²SCAN": 28.9, "PBEsol": 27.9, "LDA": 27.7}, {"member": "Al (fcc), with 5.8 for each 100 of all its sites", "note": "In the relaxation up to 13 of a cell's atoms on sites moved by over 0.6 Å, so many of its defects may have changed their form, and the name says only how they began.", "r²SCAN": 21.3, "PBEsol": 19.3, "LDA": 18.8}, {"member": "Ir (fcc), with 5.8 for each 100 of all its sites", "note": "In the relaxation up to 7 of a cell's atoms on sites moved by over 0.6 Å, so many of its defects may have changed their form, and the name says only how they began.", "r²SCAN": 27.9, "PBEsol": 27.3, "LDA": 27.1}, {"member": "Mo (bcc), with 6.0 for each 100 of all its sites", "note": "In the relaxation up to 12 of a cell's atoms on sites moved by over 0.6 Å, so many of its defects may have changed their form, and the name says only how they began.", "r²SCAN": 51.0, "PBEsol": 49.1, "LDA": 48.3}, {"member": "Rh (fcc), with 5.8 for each 100 of all its sites", "note": "In the relaxation up to 8 of a cell's atoms on sites moved by over 0.6 Å, so many of its defects may have changed their form, and the name says only how they began.", "r²SCAN": 21.7, "PBEsol": 21.5, "LDA": 21.4}, {"member": "W (bcc), with 6.0 for each 100 of all its sites", "note": "Spin–orbit coupling, which these values lack, raised the resistivity of a lone defect of their sort by 18% in our other runs. In the relaxation up to 12 of a cell's atoms on sites moved by over 0.6 Å, so many of its defects may have changed their form, and the name says only how they began.", "r²SCAN": 74.7, "PBEsol": 69.9, "LDA": 67.0}], "agreement": {"margin": 2.0, "all methods": {"on_each_member's_sign": {"agree": 6, "disagree": 0}, "on_each_pair's_order": {"agree": 13, "disagree": 0, "too_close_to_tell": 2}}, "PBEsol against r²SCAN": {"on_each_member's_sign": {"agree": 6, "disagree": 0}, "on_each_pair's_order": {"agree": 13, "disagree": 0, "too_close_to_tell": 2}, "mean_difference": -1.75, "mean_absolute_difference_as_percent_of_the_mean_size": 4.7, "mean_absolute_difference_in_changes_between_members_as_percent_of_their_mean_size": 7.9}, "LDA against r²SCAN": {"on_each_member's_sign": {"agree": 6, "disagree": 0}, "on_each_pair's_order": {"agree": 13, "disagree": 0, "too_close_to_tell": 2}, "mean_difference": -2.53, "mean_absolute_difference_as_percent_of_the_mean_size": 6.7, "mean_absolute_difference_in_changes_between_members_as_percent_of_their_mean_size": 12.4}}}]}